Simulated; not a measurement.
{"series": "Films of Lu2Ni2Al (space group Immm) with diffuse faces", "what_changes": "the face and the current's direction", "about": "These values are gathered from the members' own records, and the series may have further members that aren't given here. A pair of members is compared in the methods that have both. The methods disagree on it if two put it in opposite orders, each by more than any stated margin, and it's otherwise too close to tell if one is within that margin. Signs are counted likewise. A percentage is null where the mean size is within the margin. Agreement between methods doesn't show that they're right.", "quantities": [{"quantity": "the resistivity at 10 nm and 295 K, in µΩ cm", "methods_and_checks": ["Plane-wave PAW DFT, on perfect crystals, each at its functional's own 0 K lattice. Each film or square line is a flawless single crystal at 295 K, with the bulk's bands, and with walls that are assumed to scatter every electron diffusely. Grain boundaries, liners, surface states and confinement are left out, so the narrowest widths only show that model's limit. It's solved in the relaxation-time approximation, in which each state takes the transport time of the nearest patch of the Fermi surface in the bulk's full Boltzmann solution for scattering by phonons. A mean is over 192 evenly spread orientations, as for long grains in series. This model passed its lab check on elemental metals' films. With diffuse faces the main method differed from 16 measured rises in resistivity of thin single-crystal films, of 6 elemental metals and nearly all from one laboratory, by 39% on average (12 too low), where our limit for passing is 50%, and gave about half of the one magnet's. It differed from 12 less certain values by a factor of 1.5 on average. An earlier study of this model missed a stricter limit on more films. Lines are unchecked. No compound has a firm check. The indices count a conventional cell whose a, b and c are 4.11, 5.27 and 8.07 Å."], "members": [{"member": "(001), with the current along [100]", "r²SCAN": 12.6, "PBEsol": 13.9, "RPBE": 13.9, "r²SCAN with spin–orbit coupling": 12.8}, {"member": "(001), with the current at right angles to [100]", "r²SCAN": 57.8, "PBEsol": 55.2, "RPBE": 58.5, "r²SCAN with spin–orbit coupling": 60.5}, {"member": "(100), with the current along [010]", "r²SCAN": 63.7, "PBEsol": 59.8, "RPBE": 64.0, "r²SCAN with spin–orbit coupling": 67.0}, {"member": "(100), with the current at right angles to [010]", "r²SCAN": 27.9, "PBEsol": 29.9, "RPBE": 29.6, "r²SCAN with spin–orbit coupling": 28.6}, {"member": "(010), with the current along [100]", "r²SCAN": 12.9, "PBEsol": 14.1, "RPBE": 14.4, "r²SCAN with spin–orbit coupling": 13.1}, {"member": "(010), with the current at right angles to [100]", "r²SCAN": 26.9, "PBEsol": 28.9, "RPBE": 29.0, "r²SCAN with spin–orbit coupling": 27.8}, {"member": "(110), with the current along [1-11]", "r²SCAN": 34.7, "PBEsol": 35.1, "RPBE": 36.0, "r²SCAN with spin–orbit coupling": 36.0}, {"member": "(110), with the current at right angles to [1-11]", "r²SCAN": 37.8, "PBEsol": 37.5, "RPBE": 39.0, "r²SCAN with spin–orbit coupling": 39.3}, {"member": "(101), with the current along [11-1]", "r²SCAN": 36.9, "PBEsol": 37.0, "RPBE": 38.1, "r²SCAN with spin–orbit coupling": 38.4}, {"member": "(101), with the current at right angles to [11-1]", "r²SCAN": 55.1, "PBEsol": 52.2, "RPBE": 55.7, "r²SCAN with spin–orbit coupling": 57.9}, {"member": "(011), with the current along [100]", "r²SCAN": 13.0, "PBEsol": 14.2, "RPBE": 14.4, "r²SCAN with spin–orbit coupling": 13.2}, {"member": "(011), with the current at right angles to [100]", "r²SCAN": 36.0, "PBEsol": 36.7, "RPBE": 37.2, "r²SCAN with spin–orbit coupling": 37.5}, {"member": "(111), with the current along [1-10]", "r²SCAN": 44.3, "PBEsol": 42.7, "RPBE": 45.1, "r²SCAN with spin–orbit coupling": 46.5}, {"member": "(111), with the current at right angles to [1-10]", "r²SCAN": 29.3, "PBEsol": 30.9, "RPBE": 30.8, "r²SCAN with spin–orbit coupling": 30.2}], "agreement": {"margin": 0.3, "all methods": {"on_each_member's_sign": {"agree": 14, "disagree": 0}, "on_each_pair's_order": {"agree": 87, "disagree": 0, "too_close_to_tell": 4}}, "PBEsol against r²SCAN": {"on_each_member's_sign": {"agree": 14, "disagree": 0}, "on_each_pair's_order": {"agree": 87, "disagree": 0, "too_close_to_tell": 4}, "mean_difference": -0.0571, "mean_absolute_difference_as_percent_of_the_mean_size": 4.5, "mean_absolute_difference_in_changes_between_members_as_percent_of_their_mean_size": 11.5}, "RPBE against r²SCAN": {"on_each_member's_sign": {"agree": 14, "disagree": 0}, "on_each_pair's_order": {"agree": 89, "disagree": 0, "too_close_to_tell": 2}, "mean_difference": 1.2, "mean_absolute_difference_as_percent_of_the_mean_size": 3.4, "mean_absolute_difference_in_changes_between_members_as_percent_of_their_mean_size": 2.8}, "r²SCAN with spin–orbit coupling against r²SCAN": {"on_each_member's_sign": {"agree": 14, "disagree": 0}, "on_each_pair's_order": {"agree": 89, "disagree": 0, "too_close_to_tell": 2}, "mean_difference": 1.42, "mean_absolute_difference_as_percent_of_the_mean_size": 4.1, "mean_absolute_difference_in_changes_between_members_as_percent_of_their_mean_size": 6.2}}}]}